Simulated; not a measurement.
{"film": "Rh", "face": "Rh(211)", "precursor": "[RhCl(CO)2]2", "co_reactants": ["O3"], "about": "A calculated cycle of thermal atomic layer deposition (ALD), in growth on one face of the film itself, so it says nothing of nucleation on another material. Its values are calculated, and use a measurement only where they say so. The precursor and the process may never have been tried, and volatility wasn't calculated. * marks an adsorbed species, (g) a gas and (s) a solid. Formulas show which atoms are joined, and no multiple bonds.", "caveat": "In rev-vdW-DF2's tests of this slab with Cl, CO and an adatom, a finer k-mesh than the energies' moved an energy of adsorption by up to 0.02 eV (1.3%), a wider cell (where the site was the same) by 0.006 eV (0.4%), and more held layers by 0.03 eV (1.7%), where the percentages are of those energies' mean size. The clean slab has no moment in rev-vdW-DF2, but r²SCAN+rVV10 has a magnetic state that is 2 meV an atom lower, which isn't used.", "series": ["Thermal ALD on Rh(211) with O3, in which the metal's precursor changes", "Thermal ALD on Rh(211) from [RhCl(CO)2]2, in which the co-reactant changes", "Thermal ALD from [RhCl(CO)2]2 and O3, in which the film or its face changes"], "conditions": "[RhCl(CO)2]2 at 10 Pa for 2 s, then O3 at 100 Pa for 10 s, each followed by 5 s in vacuum. Single RhCl(CO)2 units are in equilibrium with larger molecules, which are taken to land as such units with no barrier.", "method": {"slab": "The slab was cut from the crystal at rev-vdW-DF2's lattice (a = 3.811 Å), and is 8.4 Å thick, with its lowest 50% of atoms held. It has (111) terraces three atoms wide, between (100) steps.", "dft": "Plane-wave PAW DFT in our DFT code. Each adsorbed fragment and each step was calculated alone on a slab about 11 to 14 Å wide. Learned potentials proposed poses and paths, and rev-vdW-DF2 gave the structures and the adsorbates' harmonic vibrations. r²SCAN+rVV10, optB88-vdW and RPBE are single points on those. optB88-vdW is close kin to rev-vdW-DF2, so their agreement shows little. RPBE has no dispersion, and can leave a molecule unbound on those structures, which acts as a false barrier to its landing, so its kinetics means little for bulky precursors.", "network": "The steps were listed by rule: the loss of each ligand, the scissions of small fragments, chosen transfers of H and of ligands, and the ways to volatile products. A step outside that list may be faster. A metal complex or silane that any of our cycles doses is taken only in the pose in which it lands, even where a step makes it on the face. Some have a form that is lower by 0.2 to about 2 eV, so such a step can be far too slow. No step here joins C* to C2*, which can matter. ", "rates": "Harmonic transition-state theory, on the adsorbates' own modes less a saddle's lowest, with those under 50 cm⁻¹ raised to that, and ideal gases with their full entropy. There's no tunnelling, and equivalent paths count once. Diffusion and a molecule's landing in its adsorbed state are assumed to have no barrier. An atom joins or leaves a solid, with no barrier, as a bare adatom. On a flat face a lone one usually lies well above the solid, so the last ligand may leave more easily at a real step or island. A metal atom can also do so with one of the face's O, as at a kink, and in a further run with one halogen. Either can give etching, which may or may not be real. Where DFT's layers of a compound film's own elements, or of Al or Zn, gather into islands, atoms also pass straight between those and the solids, which can speed etching as well as growth, though a step's values are a lone adatom's. Other atoms first have to leave theirs.", "simulation": "Our own mean-field rate equations, with 15 sites a nm² and nothing fitted to measurements, ran from the clean face for up to 100 cycles. Residues can go on building up for thousands, so even a growth that isn't marked as still changing may later fall, or stop. By-products never return, one with a metal, Si or B but no C or H leaves no faster than its vapour pressure in that functional allows (where it isn't also a reactant, and the calculated solids and 100 Pa of O2 can make it up; RPBE's is often many powers of ten above the others', and can give false etching), and the face keeps its structure. In a cycle, residues stay on top and block the face, and a solid that their chemical potentials favour is only noted. The precursor was also run by itself, on the steps that all its cycles on this face share, and once more with its metal's carbides, nitrides, oxides and phosphides free to grow and one atomic layer of the film within reach. Any carbon of its own can also become graphite, with no barrier, in a third such run, and in no other. In those three its own O, and its N except on a nitride, are crowded as its other fragments are. No other solid has a surface of its own, so the model can miss the growth of an oxide that ends a real window. The cycles ended sooner only where they repeated exactly, or were very slow to integrate. Any others are marked as still changing if their deposit varied by over 5% plus 0.005 atoms a nm² in the last 30, unless they swing. A swing's mean can depend on the time steps. Bare foreign adatoms that are under 1e-20 a site name no solid, unless the face also holds islands of them, or bare carbon chains. A gas whose solids weren't calculated is assumed to have another halide's vapour pressure: RhCl3 takes RhI3's. In rev-vdW-DF2 at 300 °C, 37 pairs of one metal's like chlorides, bromides and iodides, of which at least one was under 100 Pa, differed by a mean 0.8 powers of ten (6% of the free energy of vaporisation), and Mo's and Rh's fluorides by up to 4.", "crowding": "A fragment's binding weakens as in DFT's layers of it, or of one with the same two or more atoms other than H, and steeply beyond the densest, which a small cell can make too sharp for a large ligand. Any other, and NH3, is raised by the layer's spreading pressure times its van der Waals footprint, and if it's volatile by at most its binding. Any attraction in DFT's layers is left out, unless single atoms gather into islands. A gas with a calculated vapour pressure counts as volatile above 1e-4 Pa, a sharp switch that can itself start or stop the growth. Only this cycle's own layers lend their curves, so another cycle on this face may crowd the same fragment differently. A molecule that may lie on top of the layer takes almost no room, so one that evaporates slowly can pile up past a layer. A metal complex's saddle is raised as its reactants are, and any other by the mean of its two sides. There are no hydrogen bonds between unlike species, so NH3 and H2O are hindered too much. In 5678 of our rev-vdW-DF2 calculations of a fragment or a saddle in a layer of another, made after this rule was chosen, the mean rise was 0.52 eV, and 0.80 eV by this rule, whose mean error was 0.50 eV (77% of the rises' mean size). 40% of those layers were of O, CO, Cl or F, and 75% on pure metals. A full layer can jam, since a step's products need their whole size in it, which can give a false lack of growth. Growth can be very sensitive to those sizes: making one residue 7% smaller cut one cycle's a hundredfold, and giving fragments that differ only in H their own sizes, in place of one, moved some onsets by over 200 K, in several functionals alike. The model also assumes that H crowds only H, that bare metal atoms crowd only each other, that a co-reactant's own O, N, halogen, Si, B, Al or Zn species crowd only each other (but for O beside a halide or oxide precursor), and that all the rest crowd each other. In DFT's layers those groups do crowd each other. The assumption stands in for a real layer's defects and for reactions on top of it, so the groups' amounts can add up to more than a real face holds. One further run has a single group."}, "checks_against_measurements": ["This model missed our pass mark against published processes (70% of each outcome right, and temperatures within 50 K, better than guessing their median and 75% in order). So did an earlier version, whose cases guided its changes. It ran at its own doses, on flat faces, and is fitted to no case, but wasn't built blind to any. Growth counted, self-limited or not, at any temperature that the paper tried, unless one foreign solid stayed favoured. The figures are rev-vdW-DF2's. Its new cases are too few for a pass. Of 6 processes that grew the metal, it grew it in 3, but all of those are just old cases with one more dose. In 6 that grew an oxide or a nitride, it grew no metal, but nothing else either. For 7 precursors, its temperatures of decomposition were a mean 219 K from the published ones (42% of the absolute temperature; +162 K with its sign), or 120 K (23%; +40 K) if their carbon can become graphite, against 85 K for guessing their median. Many of the published ones are only upper bounds, and one is disputed. On the old cases, which are no test of the changes, it grew the metal in 19 of the 24 that did (RPBE in 4, and rev-vdW-DF2 in 2 if every adsorbate crowds every other), and wrongly in 3 of the 11 that didn't. It was off by 78 K (16%; +58 K) in 18 lowest reported temperatures of growth, against 47 K for guessing, and by 267 K (50%; +255 K) in 8 of decomposition, or 126 K (24%; +37 K) with graphite, against 86 K. Temperatures outside 50 to 650 °C count as those ends, and without graphite 9 of the 15 precursors didn't decompose below 650 °C. Most of the processes that grew the metal burn the ligands of Ru, Rh or Ir, and none confirms the model's growth from a chloride, or of a silicide or an aluminide.", "Against the tabulated enthalpies of 26 whole reactions of 12 precursors (halides, carbonyls and RuO₄), for each molecule of precursor, the mean absolute error was 1.57 eV (47% of the mean size) in rev-vdW-DF2, 1.59 (47%) in r²SCAN+rVV10, 1.94 (57%) in optB88-vdW and 1.76 (52%) in RPBE. Every one was too far uphill in every method, so the methods' spread doesn't show this error. VASP repeated three of them in all but RPBE, and was a further 0.05 to 0.36 eV uphill (2% to 13% of the error). In rev-vdW-DF2, 93 differences between them of over 0.3 eV (5.1 on average) were 15% off, and 95% had the right sign. So rev-vdW-DF2 missed our pass mark (0.5 eV and 15%). For 3 that burn two precursors' ligands, the mean absolute error was 5.53 eV (8.9% of the mean size) in rev-vdW-DF2, 4.46 (7.1%) in r²SCAN+rVV10, 5.67 (9.1%) in optB88-vdW and 4.88 (7.8%) in RPBE. So rev-vdW-DF2 missed our pass mark (the same).", "Against 15 barriers of small molecules on Ru, Rh, Ir and NiAl, derived from measurements (three are those of functionals that match molecular beams, one of them RPBE), the mean absolute error was 0.41 eV (46% of the mean size) in rev-vdW-DF2, 0.50 (55%) in r²SCAN+rVV10, 0.35 (39%) in optB88-vdW and 0.16 (18%) in RPBE. On average rev-vdW-DF2 put the 7 from the gas 0.56 eV (77%) too low, the 5 splittings on the surface 0.29 eV (31%) too low and the 3 recombinations 0.28 eV (22%) too high. In rev-vdW-DF2, 29 differences between them of over 0.2 eV (0.87 on average) were 58% off, and 86% had the right sign. So rev-vdW-DF2 missed our pass mark (0.2 eV and 25%, with differences under 50% off and 85% right in sign). RPBE met it. Trends between faces are barely tested. No measured case had a halogen, a precursor or a large ligand, or was on Mo or a silicide.", "Against 9 binding energies of H, O and small molecules on Ru, Rh and Ir, derived from measurements, the mean absolute error was 0.33 eV (29% of the mean size) in rev-vdW-DF2, 0.49 (43%) in r²SCAN+rVV10, 0.33 (29%) in optB88-vdW and 0.29 (25%) in RPBE. In rev-vdW-DF2, all of them were too strong. RPBE's error is mostly that of NH₃ and two alkanes, which it binds too weakly or not at all. In rev-vdW-DF2, 7 differences between them of over 0.2 eV (0.61 on average) were 25% off, and 100% had the right sign. So rev-vdW-DF2 missed our pass mark (0.2 eV and 25%, with differences under 50% off and 85% right in sign). Trends between faces are barely tested. No measured case had a halogen, a precursor or a large ligand, or was on Mo or a compound."], "this_network": {"fragments": 20, "steps": {"with a saddle": 17, "with no saddle on their lowest proposed path": 2, "dropped, since a fragment of theirs falls apart by itself": 1}, "layers": 5}, "how_steps_are_given": "Each functional's list is the reaction energy and the barrier (electronic, in eV), and log10 of the rate constant per second at 200, 300 and 400 °C. All are for the bare face, and count from reactants that lie apart, so crowding changes them. A rate is the constant times each reactant's coverage, and a landing's is for one site at its dose's pressure. The bonds and the prefactor are rev-vdW-DF2's, and the prefactor goes with the electronic barrier at 300 °C. The lists of fastest steps rank only scissions, chosen transfers and desorption, and not additions or most other reverse steps, which may be faster.", "cycle": {"simulation": "rev-vdW-DF2's at 200 °C", "outcome": "self-limited growth", "its last cycle's balance for each Rh atom, to two figures, without traces but with side reactions, which an endless supply of gas can make huge": "0.42 [RhCl(CO)2]2(g) + 0.16 RhCl(CO)2(g) + 5000 O3(g) → Rh(s) + 1.4 CO2(g) + 0.2 Cl2(g) + 0.65 CO(g) + 7500 O2(g) + 0.6 Cl(g)", "doubt": "For its gases to leave at 200 °C, the model's crowding has to weaken their binding: Cl's by at least 2.4 eV. On a real face they may stay, or react in another way.", "route": "One closed route along that cycle's net flows, for one unit of Rh. Others run beside it, so its net reaction needn't be the balance. By rev-vdW-DF2's free energies, about 1e-4 Pa of each by-product would stop it, and the model lets none build up. On balance this route takes up no O3.", "net": {"reaction": "1/2 [RhCl(CO)2]2(g) → Rh(s) + 2 CO(g) + Cl(g)", "electronic energy, and free energy at 200, 300 and 400 °C with each gas at 1 bar, in eV": {"rev-vdW-DF2": [3.94, 2.26, 1.94, 1.62], "r²SCAN+rVV10": [4.08, 2.41, 2.08, 1.76], "optB88-vdW": [3.89, 2.22, 1.89, 1.57], "RPBE": [3.9, 2.23, 1.91, 1.59]}, "agreement": "The functionals agree on the sign at 300 °C, where they differ by up to 0.19 eV, or 10% of its mean size.", "by_other_methods": {"about": "Enthalpy at 298 K, partly from measurement. The gases and the solid's free atoms are in each method, in Gaussians, with rev-vdW-DF2's vibrations. The atoms condense by their elements' measured enthalpies of sublimation (CRC Handbook, 2000), and a compound forms from its elements in rev-vdW-DF2. It has no spin–orbit coupling, whose lowering of a heavy atom would put deposition further downhill. No rate or simulation uses it. Against the tabulated enthalpies of 12 reductions of gaseous halides and oxides by H₂, the mean absolute error was 0.46 eV (20% of the mean size) in ωB97M-V, 0.55 (23%) in ωB97M(2) and 0.35 (15%) in CCSD(T). So ωB97M-V missed our pass mark (0.5 eV and 15%). On the 26 reactions by which the slabs' methods were checked, the mean absolute error was 0.72 eV (21% of the mean size) in ωB97M-V, 0.85 (25%) in ωB97M(2) and 0.32 (9.4%) in CCSD(T). On the 3 that burn ligands, the mean absolute error was 1.68 eV (2.7% of the mean size) in ωB97M-V, 1.68 (2.7%) in ωB97M(2) and 0.32 (2.1%) in CCSD(T) (on the 1 that gave a value). No scored case had Rh or Ir.", "enthalpy_at_25_°C_eV": {"ωB97M-V": 2.84, "ωB97M(2)": 3.4}}}, "doses": [{"dose": "[RhCl(CO)2]2", "sum": "1/2 [RhCl(CO)2]2(g) → 2/3 Rh(s) + 1/3 RhCl3* + 2 CO(g)", "steps": [{"step": "[RhCl(CO)2]2(g) → 2 RhCl(CO)2*", "times": "1/2", "rev-vdW-DF2": [-6.38, 0.0, 3.6, 3.6, 3.5], "r²SCAN+rVV10": [-7.22, 0.0, 3.6, 3.6, 3.5], "optB88-vdW": [-6.15, 0.0, 3.6, 3.6, 3.5], "RPBE": [-3.46, 0.0, 3.6, 3.5, 2.6]}, {"step": "RhCl(CO)2* → RhCl(CO)* + CO*", "rev-vdW-DF2": [-0.51, 0.04, 12.2, 12.3, 12.3], "r²SCAN+rVV10": [-0.55, 0.05, 12.1, 12.2, 12.3], "optB88-vdW": [-0.5, 0.01, 12.5, 12.5, 12.6], "RPBE": [-0.61, 0.01, 12.5, 12.5, 12.5], "bonds_at_the_saddle": "Rh–C 2.33 Å", "log10_prefactor": 12.7}, {"step": "RhCl(CO)* → RhCl* + CO*", "rev-vdW-DF2": [-0.15, 0.28, 10.1, 10.6, 11.0], "r²SCAN+rVV10": [-0.14, 0.3, 9.9, 10.4, 10.8], "optB88-vdW": [-0.16, 0.22, 10.7, 11.1, 11.4], "RPBE": [-0.23, 0.23, 10.6, 11.1, 11.4], "bonds_at_the_saddle": "Rh–C 2.57 Å", "log10_prefactor": 13.1}, {"step": "RhCl* → Rh* + Cl*", "times": "2/3", "rev-vdW-DF2": [-0.03, 0.23, 10.4, 10.8, 11.1], "r²SCAN+rVV10": [0.0, 0.24, 10.3, 10.7, 11.0], "optB88-vdW": [-0.06, 0.19, 10.8, 11.1, 11.4], "RPBE": [-0.1, 0.2, 10.7, 11.1, 11.3], "bonds_at_the_saddle": "Rh–Cl 2.63 Å", "log10_prefactor": 12.8}, {"step": "RhCl* + Cl* → RhCl2*", "times": "1/3", "rev-vdW-DF2": [0.36, 0.5, 7.3, 8.2, 8.8], "r²SCAN+rVV10": [0.36, 0.49, 7.4, 8.3, 8.9], "optB88-vdW": [0.35, 0.5, 7.3, 8.2, 8.8], "RPBE": [0.51, 0.62, 5.9, 7.1, 7.9], "bonds_at_the_saddle": "Rh–Cl 3.14 Å", "log10_prefactor": 12.5}, {"step": "RhCl2* + Cl* → RhCl3*, with no saddle by assumption", "times": "1/3", "note": "Many starts of RhCl3* fell apart as they relaxed on the learned potential PET-MAD, so the simulation lets it split and rejoin with no saddle, beside any path that has one. DFT didn't test that.", "reaction_energy_eV": {"rev-vdW-DF2": 0.46, "r²SCAN+rVV10": 0.48, "optB88-vdW": 0.44, "RPBE": 0.63}}, {"step": "CO* → CO(g)", "times": "2", "rev-vdW-DF2": [2.17, 2.17, -6.7, -2.8, -0.1], "r²SCAN+rVV10": [2.37, 2.37, -8.8, -4.5, -1.6], "optB88-vdW": [2.11, 2.11, -6.1, -2.3, 0.3], "RPBE": [1.76, 1.76, -2.3, 0.9, 3.0], "log10_prefactor": 16.3}, {"step": "Rh* → Rh(s)", "times": "2/3", "reaction_energy_eV": {"rev-vdW-DF2": -0.4, "r²SCAN+rVV10": -0.39, "optB88-vdW": -0.38, "RPBE": -0.34}}]}, {"dose": "O3", "sum": "1/3 RhCl3* → 1/3 Rh(s) + Cl(g)", "steps": [{"step": "RhCl3* → RhCl2* + Cl*, with no saddle by assumption", "times": "1/3", "note": "Many starts of RhCl3* fell apart as they relaxed on the learned potential PET-MAD, so the simulation lets it split and rejoin with no saddle, beside any path that has one. DFT didn't test that.", "reaction_energy_eV": {"rev-vdW-DF2": -0.46, "r²SCAN+rVV10": -0.48, "optB88-vdW": -0.44, "RPBE": -0.63}}, {"step": "RhCl2* → RhCl* + Cl*", "times": "1/3", "rev-vdW-DF2": [-0.36, 0.14, 11.0, 11.3, 11.5], "r²SCAN+rVV10": [-0.36, 0.13, 11.1, 11.4, 11.5], "optB88-vdW": [-0.35, 0.15, 10.9, 11.2, 11.4], "RPBE": [-0.51, 0.11, 11.3, 11.5, 11.6], "bonds_at_the_saddle": "Rh–Cl 3.14 Å", "log10_prefactor": 12.5}, {"step": "RhCl* → Rh* + Cl*", "times": "1/3", "values": "as above"}, {"step": "Cl* → Cl(g)", "rev-vdW-DF2": [3.88, 3.88, -26.7, -19.5, -14.5], "r²SCAN+rVV10": [4.05, 4.05, -28.4, -21.0, -15.8], "optB88-vdW": [3.84, 3.84, -26.2, -19.1, -14.2], "RPBE": [3.4, 3.4, -21.6, -15.3, -11.0], "log10_prefactor": 14.6}, {"step": "Rh* → Rh(s)", "times": "1/3", "values": "as above"}]}]}, "competing_reactions": {"fastest_steps_of_each_reactant_and_ligand": {"RhCl(CO)2*": [{"step": "RhCl(CO)2* → Rh(CO)2* + Cl*", "note": "Its lowest proposed path had no saddle. Any further barrier is the height of a pose on that path over the lowest one.", "rev-vdW-DF2": [-0.54, 0.0, 13.0, 13.1, 13.1], "r²SCAN+rVV10": [-0.56, 0.0, 13.0, 13.1, 13.1], "optB88-vdW": [-0.53, 0.0, 13.0, 13.1, 13.1], "RPBE": [-0.71, 0.0, 13.0, 13.1, 13.1], "log10_prefactor": 13.1}, {"step": "RhCl(CO)2* → RhCl(CO)* + CO*", "values": "as above"}, {"step": "RhCl(CO)2* + O* → RhCl(CO)* + CO2*", "note": "Its top is the highest of several saddles.", "rev-vdW-DF2": [0.11, 1.18, 0.2, 2.4, 4.0], "r²SCAN+rVV10": [-0.09, 1.24, -0.4, 1.9, 3.6], "optB88-vdW": [0.21, 1.16, 0.5, 2.7, 4.2], "RPBE": [0.44, 1.25, -0.5, 1.8, 3.5], "bonds_at_the_saddle": "Rh–C 1.98 Å, C–O 1.74 Å", "log10_prefactor": 12.8}, {"step": "RhCl(CO)2* → RhCl(CO)2(g)", "rev-vdW-DF2": [4.38, 4.38, -28.6, -20.6, -15.0], "r²SCAN+rVV10": [4.92, 4.92, -34.4, -25.4, -19.1], "optB88-vdW": [4.29, 4.29, -27.6, -19.8, -14.3], "RPBE": [2.63, 2.63, -10.0, -5.2, -1.9], "log10_prefactor": 17.9}], "O3*": [{"step": "O3* → O2* + O*", "note": "Its lowest proposed path had no saddle. Any further barrier is the height of a pose on that path over the lowest one.", "rev-vdW-DF2": [-2.81, 0.03, 11.3, 11.3, 11.4], "r²SCAN+rVV10": [-2.96, 0.0, 13.0, 13.1, 12.9], "optB88-vdW": [-2.83, 0.03, 11.2, 11.3, 11.3], "RPBE": [-2.73, 0.51, 6.2, 7.2, 7.8], "log10_prefactor": 11.6}, {"step": "O3* → O3(g)", "rev-vdW-DF2": [3.05, 3.05, -16.2, -10.7, -6.8], "r²SCAN+rVV10": [3.37, 3.37, -19.6, -13.5, -9.2], "optB88-vdW": [3.12, 3.12, -17.0, -11.4, -7.4], "RPBE": [2.37, 2.37, -9.0, -4.7, -1.8], "log10_prefactor": 16.1}], "CO*": [{"step": "CO* → C* + O*", "rev-vdW-DF2": [0.45, 1.7, -5.8, -2.8, -0.6], "r²SCAN+rVV10": [0.34, 1.67, -5.5, -2.5, -0.4], "optB88-vdW": [0.59, 1.78, -6.7, -3.5, -1.2], "RPBE": [0.75, 2.07, -9.8, -6.0, -3.4], "bonds_at_the_saddle": "C–O 2.04 Å", "log10_prefactor": 12.2}, {"step": "CO* → CO(g)", "values": "as above"}]}, "the_precursor_alone": {"about": "One dose and purge of the precursor on the clean face at 400 °C, in rev-vdW-DF2's simulation.", "gases_given_off_less_taken_up_per_nm2": {"CO(g)": 6400, "RhCl(CO)2(g)": -2700, "Cl2(g)": 1600, "[RhCl(CO)2]2(g)": -230, "Cl(g)": 0.023}, "left_on_each_nm2": {"Cl*": 2.2, "RhCl3*": 2.0}, "doubt": "For its gases to leave at 400 °C, the model's crowding has to weaken their binding: Cl2's by at least 2.7 eV. On a real face they may stay, or react in another way.", "one_of_its_routes": "RhCl(CO)2(g) → Rh(s) + 1/2 Cl2(g) + 2 CO(g)", "steps": [{"step": "RhCl(CO)2(g) → RhCl(CO)2*", "rev-vdW-DF2": [-4.38, 0.0, -1.6, 0.5, 2.0], "r²SCAN+rVV10": [-4.92, 0.0, -2.8, -0.5, 1.1], "optB88-vdW": [-4.29, 0.0, -1.8, 0.4, 1.8], "RPBE": [-2.63, 0.0, 1.5, 3.0, 3.6]}, {"step": "RhCl(CO)2* → RhCl(CO)* + CO*", "values": "as above"}, {"step": "RhCl(CO)* → RhCl* + CO*", "values": "as above"}, {"step": "RhCl* → Rh* + Cl*", "values": "as above"}, {"step": "CO* → CO(g)", "times": "2", "values": "as above"}, {"step": "2 Cl* → Cl2(g)", "times": "1/2", "note": "No minimum was found for Cl2*, whose pieces stand for it.", "rev-vdW-DF2": [4.93, 4.93, -36.4, -27.4, -21.1], "r²SCAN+rVV10": [5.48, 5.48, -42.3, -32.2, -25.2], "optB88-vdW": [4.94, 4.94, -36.5, -27.5, -21.2], "RPBE": [4.22, 4.22, -28.8, -21.1, -15.8], "log10_prefactor": 15.9}, {"step": "Rh* → Rh(s)", "values": "as above"}]}, "by_thermodynamics": {"about": "Each reactant's most favourable overall reaction by itself or with the film, whatever its rate, among the calculated solids and this network's gases, by rev-vdW-DF2's free energy at 300 °C.", "[RhCl(CO)2]2": {"reaction": "[RhCl(CO)2]2(g) → 2 Rh(s) + 2 C(s) + 2 CO2(g) + Cl2(g)", "electronic energy, and free energy at 200, 300 and 400 °C with each gas at 1 bar, in eV": {"rev-vdW-DF2": [-0.03, -0.9, -1.07, -1.24], "r²SCAN+rVV10": [0.23, -0.64, -0.81, -0.98], "optB88-vdW": [0.19, -0.68, -0.85, -1.02], "RPBE": [0.94, 0.07, -0.1, -0.27]}, "agreement": "The functionals agree on the sign at 300 °C, where they differ by up to 0.97 eV, or 137% of its mean size."}, "O3": {"reaction": "3/2 Rh(s) + O3(g) → 3/2 RhO2(s)", "electronic energy, and free energy at 200, 300 and 400 °C with each gas at 1 bar, in eV": {"rev-vdW-DF2": [-5.55, -4.43, -4.21, -3.99], "r²SCAN+rVV10": [-6.35, -5.22, -5.01, -4.79], "optB88-vdW": [-5.94, -4.82, -4.6, -4.38], "RPBE": [-4.22, -3.1, -2.88, -2.67]}, "agreement": "The functionals agree on the sign at 300 °C, where they differ by up to 2.13 eV, or 51% of its mean size."}}, "decomposition_in_the_gas": {"method": "Single points in Gaussian bases in our DFT code, on PBE0-D3(BJ) structures, for the single steps that a search with the learned potential OrbMol-v2 found likeliest. Saddles have transition-state theory's rates, and bonds that break without one a ceiling, from rejoining at every collision. The rates are for 10 Pa of the vapour in 100 Pa of N2, and are forward ones alone, so less is lost where the products rejoin. Surfaces, chains and routes of several steps aren't counted, and can be far faster. Against 5 measured rates of silanes' and aluminium alkyls' eliminations at high pressure, the rates were off by a mean factor of 18.1 in ωB97M-V, 19.8 in PBE0-D3(BJ) and 86.0 in r²SCAN-D4. As free-energy barriers, in ωB97M-V, 8 differences between them of over 0.2 eV (0.68 on average) were 29% off, and 100% had the right sign. So ωB97M-V missed our pass mark (tenfold, with differences under 50% off and 85% right in sign). No transition metal's rate was checked, nor the slowing at low pressure. These rates aren't in the simulation.", "[RhCl(CO)2]2": {"fastest_at_400_°C": "Rh2Cl2(CO)4 → Rh2Cl2(CO)3 + CO", "log10 of a ceiling on the calculated channels' forward rate per second at 200, 300 and 400 °C": {"ωB97M-V": [-3.2, 0.6, 3.3], "PBE0-D3(BJ)": [-6.4, -2.0, 1.1], "r²SCAN-D4": [-8.6, -3.8, -0.5], "ωB97M(2)": [-6.1, -1.8, 1.2]}, "notes_on_the_results": {"doubts": ["The splitting of Rh2Cl2(CO)4 isn't counted as decomposition. In ωB97M-V, under 0.1% of the formula units in 10 Pa are single RhCl(CO)2 at 100 °C, and 0.156% at 400 °C. The total lacks their reactions with each other, and the oligomers' own channels, but for a neutral ligand's loss."]}}, "O3": {"fastest_at_400_°C": "O3 → O2 + O", "log10 of a ceiling on the calculated channels' forward rate per second at 200, 300 and 400 °C": {"ωB97M-V": [0.5, 1.8, 2.7], "PBE0-D3(BJ)": [0.5, 1.8, 2.7], "r²SCAN-D4": [-1.4, 0.2, 1.4], "ωB97M(2)": [0.3, 1.6, 2.5], "CCSD(T)": [-1.6, 0.1, 1.3]}}}}, "simulated_growth": {"about": "Simulated every 25 °C. Growth is the metal's atoms a nm² in the last cycle, and counts from 0.15. It's unlimited, as in chemical vapour deposition, if it's over 30 or if a dose of the precursor by itself still deposits over a quarter as much after 200 to 1,900 s of it, on the shared steps, which lack any traps or routes that this cycle's add. That deposit may then still be changing, by tenfold or more. What one reactant deposits otherwise is named at about that share, and etching is a net loss of the metal. Such rates assume an endless supply of gas. Self-limited growth needn't be saturated, since the cycle may clear the residues that stop a reactant by itself. A window is where growth is self-limited, the metal's share of the deposit is within 9 at.% of the film's, the precursor doesn't go on depositing with its residues, and no foreign solid is named. One is named only if it's favoured at the end of every dose (in unlimited growth, of the precursor's), among the elements and the incomplete set of compounds, nearly all binary, that were calculated. The face also has to hold over one atom a nm² of each of its foreign elements, even if only in whole ligands, so a solid may be favoured within a window too. Of several, the one that gains most for each of its atoms is named, though another may be more stable. All four functionals put every checked deposition from a halide, a carbonyl or RuO4 too far uphill, by about half of its enthalpy's mean size, so a lack of growth, or etching, may be false even where they agree.", "doubt": "In the model all sites are alike, and each fragment and top has the best place that was found, so on this face every site can act as the step's edge, and the terraces have no paths of their own. The precursor's carbon has no sink in the model's main runs, so any that stays shuts the face, and limits the growth by assumption. A lack of deposition by the precursor alone, or a window's upper end, is therefore no sign that it's stable. In the other limit, if its carbon can also become graphite with no barrier, which may be too easy, the precursor alone first goes on depositing at 175 °C in rev-vdW-DF2. Only bare C atoms and chains become graphite, so any other fragments can jam the face, and delay that by over 100 K. RhCl3 (which is assumed to be as volatile as RhI3) or RhO2 leaves as fast as its vapour pressure in the model allows at 475 to 575 °C in rev-vdW-DF2; 550 to 650 °C in r²SCAN+rVV10; 525 to 650 °C in optB88-vdW; 375 to 650 °C in RPBE. That rate is an upper bound, and the pressure can be several powers of ten off, so any etching, onset or end of growth there is unsure. At 200 °C in rev-vdW-DF2; 200 to 225 °C in r²SCAN+rVV10 the face grows under a layer of RhCl3*, whose volatility is assumed and whose size is rough, so that growth may be false. In rev-vdW-DF2 at 225 and 325 to 650 °C the cycles leave over 1.5 units of adsorbed oxide on each nm². It's crowded by its footprint, a rough rule on which the growth can depend strongly. Near or below the simulated amounts of O*, DFT's layers rebuild the face or react, so their saturation is unsure, and a real face may go on reacting.", "rev-vdW-DF2": {"outcomes": {"50 to 175 °C": "no growth of Rh, with solid RhO2 favoured", "225 °C": "unlimited growth", "250 to 275 °C": "no growth of Rh, with solid RhO2 favoured", "300 to 650 °C": "unlimited growth"}, "°C": [100, 150, 200, 250, 300, 350, 400], "Rh in a cycle": [0, 0, 4.8, 0, 15, 680, 3200], "Rh from the precursor alone, with no sink for its carbon": [0, 0.032, 0.72, 11, 100, 670, 3200], "Rh from the precursor alone, if its residues can form solids, and its carbon graphite, with no barrier": [0, 0.032, 0.72, 11, 100, 670, 3200], "still_changing_in_the_last_cycle": "175 °C", "earlier_cycles_that_did_grow_where_the_last_doesn't,_if_ten_or_more": {"175 °C": 15}, "C left in broken ligands by its first dose": [0, 0, 0, 0, 0, 0, 0], "at_175_°C_where_the_cycles_give_no_growth": {"left_on_each_nm2": {"O*": 22}, "most_limiting_step": "The face is still slowly filling with O, of which the doses remove less than they bring."}}, "r²SCAN+rVV10": {"outcomes": {"50 to 175 °C": "no growth of Rh, with solid RhO2 favoured", "200 to 225 °C": "self-limited growth", "250 to 275 °C": "unlimited growth, with solid Rh2O3 favoured", "300 °C": "no growth of Rh, with solid RhO2 favoured", "325 to 650 °C": "unlimited growth"}, "°C": [100, 150, 200, 250, 300, 350, 400], "Rh in a cycle": [0, 0, 3.0, 0.95, 0, 63, 360], "Rh from the precursor alone, with no sink for its carbon": [0, 0, 0.034, 0.53, 7.0, 62, 360], "Rh from the precursor alone, if its residues can form solids, and its carbon graphite, with no barrier": [0, 0, 0.034, 0.53, 7.0, 62, 360], "C left in broken ligands by its first dose": [0, 0, 0, 0, 0, 0, 0], "at_175_°C_where_the_cycles_give_no_growth": {"left_on_each_nm2": {"O*": 22}, "most_limiting_step": "The face is still slowly filling with O, of which the doses remove less than they bring."}}, "optB88-vdW": {"outcomes": {"50 to 200 °C": "no growth of Rh, with solid RhO2 favoured", "225 °C": "unlimited growth, with solid RhO2 favoured", "250 to 300 °C": "no growth of Rh, with solid RhO2 favoured", "325 to 650 °C": "unlimited growth"}, "°C": [100, 150, 200, 250, 300, 350, 400], "Rh in a cycle": [0, 0, 0, 0, 0.099, 440, 2100], "Rh from the precursor alone, with no sink for its carbon": [0, 0.018, 0.44, 7.4, 70, 440, 2100], "Rh from the precursor alone, if its residues can form solids, and its carbon graphite, with no barrier": [0, 0.018, 0.44, 7.4, 70, 440, 2100], "earlier_cycles_that_did_grow_where_the_last_doesn't,_if_ten_or_more": {"200 °C": 34}, "C left in broken ligands by its first dose": [0, 0, 0, 0, 0, 0, 0], "at_200_°C_where_the_cycles_give_no_growth": {"left_on_each_nm2": {"O*": 22}}}, "RPBE": {"outcomes": {"50 to 300 °C": "no growth of Rh, with solid RhO2 favoured", "325 to 575 °C": "unlimited growth", "600 to 650 °C": "etching"}, "°C": [100, 150, 200, 250, 300, 350, 400], "Rh in a cycle": [0.011, 0, 0, 0, 0, 560, 9600], "Rh from the precursor alone, with no sink for its carbon": [0.0093, 0.34, 6.9, 110, 1100, 6500, 24000], "Rh from the precursor alone, if its residues can form solids, and its carbon graphite, with no barrier": [0.0093, 0.34, 6.9, 110, 1100, 6500, 24000], "C left in broken ligands by its first dose": [0, 0, 0, 0, 0, 0, 0], "at_300_°C_where_the_cycles_give_no_growth": {"left_on_each_nm2": {"RhO2*": 4.2, "O*": 0.25}, "most_limiting_step": "2 O* → O2*, in the dose and purge of O3. Its barrier on the bare face is 2.56 eV. Made ten times faster both ways, it raises the growth a few cycles later from 0.0027 to 30, the most of 9 tried that pile up no residue. Over the last 20 of 200 more cycles the mean growth is 30 with that haste, and 0.0027 without."}}, "rev-vdW-DF2, if every adsorbate crowds every other": {"50 to 175 °C": "no growth of Rh, with solid RhO2 favoured", "200 °C": "self-limited growth", "225 °C": "unlimited growth", "250 to 275 °C": "no growth of Rh, with solid RhO2 favoured", "300 to 650 °C": "unlimited growth"}, "rev-vdW-DF2, if a metal atom can join or leave the film with one halogen, as at a kink": {"50 to 175 °C": "no growth of Rh, with solid RhO2 favoured", "200 °C": "self-limited growth", "225 °C": "unlimited growth", "250 to 275 °C": "no growth of Rh, with solid RhO2 favoured", "300 to 650 °C": "unlimited growth"}}, "one_simulated_cycle": {"about": "Cycle 5 of rev-vdW-DF2's simulation at 200 °C, on each nm². Only the largest amounts are given.", "doses": [{"dose": "[RhCl(CO)2]2", "gases_given_off_less_taken_up": {"CO2(g)": 6.5, "CO(g)": 3.2, "[RhCl(CO)2]2(g)": -2.0, "RhCl(CO)2(g)": -0.79, "Cl2(g)": 0.074}, "left_after_its_purge": {"RhCl3*": 2.7, "Cl*": 0.57}}, {"dose": "O3", "gases_given_off_less_taken_up": {"O2(g)": 36000, "O3(g)": -24000, "Cl(g)": 2.9, "Cl2(g)": 0.9}, "left_after_its_purge": {"O*": 4.7, "RhCl3*": 1.2, "RhO2*": 0.92, "Cl*": 0.15}}]}, "simulated_window_up_to_400_°C": {"rev-vdW-DF2": "200 °C", "r²SCAN+rVV10": "200 to 225 °C", "optB88-vdW": "none", "RPBE": "none", "agreement": "The functionals disagree on whether there is one.", "rev-vdW-DF2, if every adsorbate crowds every other": "200 °C", "rev-vdW-DF2, if a metal atom can join or leave the film with one halogen, as at a kink": "200 °C", "what the precursor's own deposition leaves of each window if its carbon can also become graphite with no barrier": {"rev-vdW-DF2": "200 °C", "r²SCAN+rVV10": "200 to 225 °C"}, "solids_within_a_cycle": "At 200 °C rev-vdW-DF2 favours solid RhO2 after O3, by 1.16 eV an atom. The model keeps such atoms on top, for another dose to remove, so a real film may be less pure, or that solid."}}